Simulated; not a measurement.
{"formula": "Sn2ClF3", "space_group": "P2_13", "property": "band gap under pressure", "method": {"name": "r²SCAN, from cells of slightly less and more volume with the shape and atoms relaxed, at 0 K", "program": "dft", "known_error": "In our tests of r²SCAN on nine mostly stiff crystals without moments, the gap's dE/d ln V was on average 1.0 eV from the measured one and its dE/dP 7 meV per GPa, though a soft crystal's error per GPa can be many times that."}, "notes": ["The slopes leave out spin–orbit coupling, which can change them.", "The remaining notes are on the crystal's structure and ground state.", "The gap of a halide in r²SCAN is typically 25 to 35% too narrow, by our tests."], "caution": "Some of these results are doubtful; see the notes after them.", "structure": {"cell": {"a": 7.828}, "sites": [["Sn", "4a", 0.0994, 0.0994, 0.0994], ["Sn", "4a", 0.4328, 0.4328, 0.4328], ["Cl", "4a", 0.7608, 0.7608, 0.7608], ["F", "12b", 0.1168, 0.1243, 0.3687]], "relaxed_in": "r²SCAN", "starting_structure": "a measured one from the Crystallography Open Database"}, "values": {"gap_slope_with_pressure_meV_per_GPa": -0.3, "gap_slope_with_log_volume_eV": 0.01, "least_direct_gap_slope_with_log_volume_eV": 0.45, "hydrostatic_bulk_modulus_GPa": 20.9}, "ground_state": {"method": "r²SCAN", "program": "dft", "energy_above_hull_meV_per_atom": 0, "band_gap_eV": 4.0, "band_gap_with_spin_orbit_eV": 3.94, "magnetic_order": "none"}, "notes_on_the_results": {"notes": ["With 2% less and more volume (steps of 0.02 in ln V), and the shape and atoms relaxed, the pressure changes by +0.44 and −0.39 GPa, which is a bulk modulus of 20.9 GPa.", "The r²SCAN gap changes by −3 meV when squeezed and by −3 meV when stretched, so dE/d ln V is 0.01 eV and dE/dP is −0.3 meV per GPa. The two sides differ, so that slope is rough.", "The least direct gap changes by −10 meV when squeezed and by +8 meV when stretched, so its dE/d ln V is 0.45 eV and its dE/dP is −21.4 meV per GPa.", "A slope of under 1 eV in the volume is within the method's error, so even its sign is unsure.", "The remaining notes are on the crystal's structure and ground state.", "The crystal's relaxation began in space group P2_12_12_1 with 24 atoms in the primitive cell, and ended within 0.03 Å of the higher symmetry of space group P2_13.", "Learned potentials relaxed some other structures of this formula and put them higher, and DFT didn't calculate them, so one may still be lower."]}, "run_times": {"this_property": ["r²SCAN relaxation in a fixed cell, 6 runs (24 atoms, 96 k-points): from 22 s (1 step) to 83 s (6 steps) on 16 vCPUs (AMD EPYC), summing to 4.8 min.", "r²SCAN single point with band energies, 3 runs (24 atoms, 3×3×3 k-mesh, bands at 41 k-points): 19 to 23 s each on 16 vCPUs (AMD EPYC), summing to 61 s.", "Together these used 92 vCPU-minutes."]}}